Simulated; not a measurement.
{"formula": "GaAlAs2", "space_group": "I-42d", "property": "large polarons", "method": {"name": "r²SCAN, by Fröhlich's model and Feynman's solution of it, from the band masses, the Born charges and the vibrations at Γ", "program": "dft", "known_error": "In our tests on six simple semiconductors and halides, the electrons' coupling lay within 20% of the value that follows from measurements in five (listed by Devreese, arXiv:cond-mat/0004497) and was half of it in CuCl (whose measured phonon we took from memory), and holes, edges of d or f bands and compounds of Pb, Bi or Po weren't tested."}, "notes": ["Spin–orbit coupling is left out. Where an edge is made of the levels of As, other than s levels, it can change that carrier's mass severalfold, and the other values change with the mass.", "Masses are in electron masses, at the polar phonons' energy from each band edge, and α is the Fröhlich coupling. The model leaves out short-range forces, which can trap a carrier whatever its α.", "Here k is in the reciprocal vectors of the cell that is given.", "The remaining notes are on the crystal's structure and ground state.", "The gap in r²SCAN is typically 20 to 30% too narrow, by our tests."], "values": {"electron_frohlich_coupling": null, "electron_polaron_binding_meV": null, "electron_polaron_mass_m_e": null, "hole_frohlich_coupling": 0.237, "hole_polaron_binding_meV": 9.5, "hole_polaron_mass_m_e": 0.46, "mean_longitudinal_polar_phonon_meV": 40}, "structure": {"cell": {"a": 5.672, "c": 11.349}, "sites": [["Ga", "4a", 0, 0, 0], ["Al", "4b", 0, 0, 0.5], ["As", "8d", 0.2501, 0.25, 0.125]], "relaxed_in": "r²SCAN", "starting_structure": "a calculated one from the Alexandria database"}, "ground_state": {"method": "r²SCAN", "program": "dft", "energy_above_hull_meV_per_atom": 4, "magnetic_order": "none"}, "notes_on_the_results": {"notes": ["ε∞ is 9.65 and ε₀ is 11.7, and 1/ε∞ − 1/ε₀, as a mean over directions, is 0.0179. The longitudinal polar modes that screen most lie between 31 and 47 meV.", "Electrons, at Γ: the conductivity mass is 0.31, and α uses ⟨√m⟩² = 0.25, over 2 bands. Summed over the polar modes, α is 0.17, and with a mean phonon of 40 meV the length √(ħ/2mω) is 19.3 Å. The polaron is bound by 6.8 meV, and its mass is 0.32. With the band's anisotropy, the coupling adds to the polaron's mass, to first order, as α = 0.20 would in a round band. By direction and band, the masses run from about 0.10 to 1.9 or more, so one mass stands for them only roughly. None of these numbers for the electrons counts as a value, since in r²SCAN another valley at a point near k = (0.04, 0, 1), or a flat stretch of the band, lies within 0.05 eV of their edge, and the model leaves that out.", "Holes, at Γ: the conductivity mass is 0.44, and α uses ⟨√m⟩² = 0.50, over 3 bands. Summed over the polar modes, α is 0.24, and with a mean phonon of 40 meV the length √(ħ/2mω) is 13.7 Å. The polaron is bound by 9.5 meV, and its mass is 0.46. By direction and band, the masses run from about 0.080 to 2.9 or more, so one mass stands for them only roughly.", "Each band within 0.12 eV of an edge is calculated out to 0.4 Å⁻¹ from it, and interpolated smoothly between the calculated directions. The conductivity mass is from the carriers' mean squared speed in those bands, by Boltzmann's weights. Their kT is set to two fifths of the phonons' energy, so that a parabolic band's current would be carried at that energy.", "For the coupling and the range of masses, a band is taken as a parabola in each direction, which understates α and the polaron's mass where it flattens further out. Where it doesn't reach the phonons' energy, the parabola is fitted where it comes nearest to that, and is rough. In the coupling, a split-off band counts by its Boltzmann factor at 300 K, or is left out if it's over 0.04 eV away and flat in some direction. A polaron's mass is the conductivity mass times the factor that Feynman's whole solution gives for the ellipsoid that best fits its band."]}, "run_times": {"this_property": ["r²SCAN DFPT Γ-point phonons, permittivity and Born charges with their ground state (8 atoms, 75 k-points, 7×7×7 k-mesh for the density and further k-points of its own for the field's response): 45 s on 16 vCPUs (AMD EPYC).", "r²SCAN single point with band energies, 5 runs (8 atoms, 75 k-points): from 8 s (bands at 5 k-points) to 88 s (bands at 169 k-points) on 4 vCPUs, summing to 2.4 min.", "Together these used 21 vCPU-minutes."]}}